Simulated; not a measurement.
{"formula": "Co2GeP", "space_group": "P2_1/c", "property": "plasma frequency and Fermi velocity", "method": {"name": "r²SCAN", "program": "The DFT code and BoltzTraP2 26.3.1", "known_error": "In our tests on 28 metals, its plasma frequencies missed the measured ones by 13% in the median and were mostly too high, most of all in the magnets Fe and FeSn, at 1.7 and 2.6 times the measured."}, "notes": ["BoltzTraP2 interpolated the bands from 2160 irreducible k-points. The sums over the Fermi surface are at 300 K, without spin–orbit coupling. The plasma frequency is Drude's, unscreened. All electrons are taken to have one mean free path λ, which isn't calculated. Correlations that make electrons heavier are left out."], "structure": {"cell": {"a": 6.582, "b": 5.726, "c": 5.067, "beta": 90.08}, "sites": [["Co", "4e", 0.0992, 0.2024, 0.497], ["Co", "4e", 0.3415, 0.7036, 0.0005], ["Ge", "4e", 0.3812, 0.0958, 0.1992], ["P", "4e", 0.1253, 0.5647, 0.3097]], "relaxed_in": "r²SCAN", "starting_structure": "a calculated one from the Alexandria database"}, "values": {"plasma_frequency_eV": 1.8, "rms_fermi_velocity_1e5_m_per_s": 3.08, "resistivity_times_mean_free_path_1e-16_ohm_m2": 49.9, "lowest_plasma_frequency_eV": 1.31, "highest_plasma_frequency_eV": 2.5, "resistivity_times_mean_free_path_along_best_axis_1e-16_ohm_m2": 29.4, "resistivity_times_mean_free_path_along_worst_axis_1e-16_ohm_m2": 79.1}, "ground_state": {"method": "r²SCAN", "program": "dft", "energy_above_hull_meV_per_atom": 0, "magnetic_order": "none"}, "notes_on_the_results": {"notes": ["The plasma frequency is 2.50 eV along a, 1.33 along c and 1.31 along b, with a root mean square of 1.80. On their own k-mesh, these sums have 0.16 states per eV and atom at the Fermi level.", "The resistivity times λ is 29.4 × 10⁻¹⁶ Ω m² along a, 74.8 along b and 79.1 along c, with a harmonic mean of 49.9."]}, "run_times": {"this_property": ["r²SCAN single point with band energies, 9 runs (16 atoms, 240 k-points): from 15 s (bands at 124 k-points) to 37 s (bands at 720 k-points) on 16 vCPUs (AMD EPYC), summing to 4.6 min.", "BoltzTraP2, band interpolation and Boltzmann transport, 4 runs (16 atoms): from 3 s (6 bands, 124 irreducible k-points) to 27 s (8 bands, 2,160 irreducible k-points) on 4 vCPUs (AMD EPYC), summing to 39 s.", "Together these used 76 vCPU-minutes."]}}